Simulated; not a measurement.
{"formula": "La3Ag4Ga4", "space_group": "Immm", "property": "orbital make-up of the electronic states", "method": {"name": "r²SCAN, with Löwdin's projections of the states", "program": "our DFT code", "known_error": "In our tests on 61 crystals, our DFT code and VASP agreed within 0.05 eV on a centre and 1 point on a share nine times in ten, but another choice of orbitals often changes a share by 10 to 60% of itself, and typically moves a centre by 0.1 eV, or by 0.3 for an early metal's d and 0.7 for a metal's p."}, "notes": ["Our DFT code projects the states on free atoms' orbitals, made orthogonal by Löwdin's method, and our own script averages over energy, so counts and shares are approximate.", "A shell's centre is the mean energy of the middle 80% of its filled states, over all its element's atoms, and its marks are the means around their 10% and 90% points. Its count includes its share of the bonds, so a formally empty shell has one too.", "Energies are from the Fermi level, and states are counted down to −12 eV, or −17 for La 5d, Ga 4s and Ga 4p. A shell may have gaps between its marks, so its centre is a mean and needn't be a level. Weight in a distant band can pull a mark far out, and the centre too.", "Densities of states are of both spins, and are converged to about 5%, except beside narrow peaks and in dips. Those at the Fermi level are averaged over about 0.1 eV, so beside a steep edge they take in its tail.", "The rest of the states lies in shells that aren't named, such as most elements' outer s, or in no orbital, as between the atoms. Most metals' empty p shells aren't projected on, so their neighbours' counts and shares take in part of that weight.", "The d shell of La is wide enough to take in part of the neighbours' states, so its weight in the filled states and at the Fermi level can be too high.", "The f shell of La is empty in the free atom, so its count is mixed in from other states, and its weight in the filled states and at the Fermi level depends much on the projection."], "structure": {"cell": {"a": 4.052, "b": 4.587, "c": 27.16}, "sites": [["La", "2a", 0, 0, 0], ["La", "4j", 0.5, 0, 0.3525], ["Ag", "4i", 0, 0, 0.2537], ["Ag", "4j", 0.5, 0, 0.0953], ["Ga", "4i", 0, 0, 0.4522], ["Ga", "4j", 0.5, 0, 0.1919]], "relaxed_in": "r²SCAN", "starting_structure": "a calculated one from the Alexandria database"}, "values": {"filled_shells": {"La 5d": {"electrons_per_atom": 2.1, "centre_eV": -2.07, "lower_mark_eV": -6.3, "upper_mark_eV": -0.2}, "La 4f": {"electrons_per_atom": 0.1, "centre_eV": -1.46, "lower_mark_eV": -5.3, "upper_mark_eV": -0.1}, "Ag 4d": {"electrons_per_atom": 9.7, "centre_eV": -5.17, "lower_mark_eV": -5.9, "upper_mark_eV": -4.3}, "Ga 4s": {"electrons_per_atom": 1.3, "centre_eV": -6.33, "lower_mark_eV": -7.8, "upper_mark_eV": -2.4}, "Ga 4p": {"electrons_per_atom": 2.4, "centre_eV": -2.0, "lower_mark_eV": -5.5, "upper_mark_eV": -0.3}}, "states_at_the_fermi_level_per_eV_per_atom": 0.69, "mean_states_per_eV_per_atom_in_ranges_from_the_fermi_level": {"−1.5 to 0 eV": 0.6, "−0.3 to 0 eV": 0.68, "0 to 0.3 eV": 0.7, "0 to 1.5 eV": 0.54}, "shares_at_the_fermi_level_percent": {"La 5d": 45, "Ga 4p": 37, "Ag 4d": 4, "La 4f": 4, "Ga 4s": 2, "the rest": 8}, "states_at_the_fermi_level_per_eV_per_atom_of_its_element": {"La 5d": 1.13, "La 4f": 0.11, "Ag 4d": 0.083, "Ga 4s": 0.029, "Ga 4p": 0.7}}, "ground_state": {"method": "r²SCAN", "program": "our DFT code", "energy_above_hull_meV_per_atom": 74, "magnetic_order": "none"}, "notes_on_the_results": {"notes": ["Within 1.5 eV of the Fermi level the density of states, per eV and atom and averaged over about 0.1 eV, is highest (0.72) at +0.10 eV. It stays above half of that from −1.58 to +1.18 eV, which reaches beyond those 1.5 eV. Within 1.5 eV of the Fermi level it is lowest (0.31) at the upper end of that range."]}, "run_times": {"this_property": ["Our DFT code, r²SCAN single point with density of states (11 atoms, 9×9×9 k-mesh, 16×16×16 k-mesh for the density of states): 82 s on 16 vCPUs (AMD EPYC)."]}}